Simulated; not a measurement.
{"formula": "CaMgO2", "space_group": "Pmmn", "property": "lattice thermal conductivity", "of": {"temperature_K": 600}, "method": {"name": "the phonons' Boltzmann equation with three-phonon, four-phonon and isotope scattering, and wave-like tunnelling between branches, on forces from r²SCAN", "program": "The DFT code, phono3py 4.13 and FourPhonon 1.3, with our own scripts for the force constants", "known_error": "In our tests near 300 K, some in PBEsol, crystals that were too anharmonic for this method or had imaginary modes came out at 0.3 to 4 times the measured value."}, "notes": ["Ca and Mg are ordered here on sites with like surroundings, over which a real sample may mix them at random. The conductivity is the ordered model's. Scattering by disorder is left out, so the disordered alloy's may be several times lower, above all where it mixes unlike masses.", "An element's sites are numbered in the order in which the structure lists them.", "Wavevectors q are in the reciprocal axes of the conventional cell.", "The remaining notes are on the crystal's structure and ground state.", "The gap in r²SCAN is typically 20 to 30% too narrow, by our tests."], "caution": "Some of these results are doubtful; see the notes after them.", "structure": {"origin_choice": 2, "cell": {"a": 3.148, "b": 4.598, "c": 6.398}, "sites": [["Ca", "2a", 0.25, 0.25, 0.1347], ["Mg", "2a", 0.25, 0.25, 0.6162], ["O", "2b", 0.25, 0.75, 0.147], ["O", "2b", 0.25, 0.75, 0.6022]], "relaxed_in": "r²SCAN", "starting_structure": "a calculated one from the Open Quantum Materials Database"}, "values": {"conductivity_W_per_m_K": null}, "ground_state": {"method": "r²SCAN", "program": "dft", "energy_above_hull_meV_per_atom": 95, "magnetic_order": "none"}, "notes_on_the_results": {"notes": ["The conductivity isn't settled, since at 600 K the calculated widths of its phonons are on average 13.0% of their frequencies, and we trust this perturbation theory only up to 8%. Without four-phonon scattering, whose calculated rates are unsure once they are so high, the mean width would be 4.7%. The fitted force constants give no imaginary phonon.", "The solution itself came to 3.15 W/(m K), as a mean over directions. That and the figures below may be far off, and count as no values. In our tests, crystals that were too anharmonic mostly came out at 0.4 to 0.9 times their measured conductivities, but CuI at 4 times. The force constants were fitted to the forces in 140 randomly displaced supercells, with Born charges found by perturbation theory with r²SCAN.", "By direction, the solution came to 3.67 W/(m K) along a, 3.09 along b and 2.68 along c.", "The heat capacity is 3.37 MJ/(m³ K). In displacements as large as classical thermal motion's, the cubic forces are 19% of the harmonic ones. The strongest bonds set that figure, which says little of a loosely held atom. Over all the modes, most of which carry little heat, the phonons' widths are on average 13.0% of their frequencies, and would be 4.7% without four-phonon scattering. Four-phonon collisions make 31% of the scattering of those that carry the heat.", "Half of the heat is carried by phonons below 127 cm⁻¹, and nine tenths below 413, in a spectrum that reaches 655. Half is carried by free paths of over 3.2 nm, in modes that hold 1.1% of the heat capacity. Half is carried by phonons that are faster than 4.7 km/s, and half by those that live longer than 0.87 ps. These medians follow whichever modes still carry the heat, so more scattering can raise them.", "By frequency, in steps of 50 cm⁻¹ from zero, the shares of the heat are 16, 29, 7, 6, 10, 10, 7, 4, 4 and 3%, with 4% above 500. By branch, counted from the lowest at each wavevector, the first 6 carry 8, 30, 17, 3, 2 and 4%, and the other 18 together 36%.", "These are the 8 modes with the largest shares of the heat on this mesh of 1,309 wavevectors, each with its number of equivalent wavevectors, its frequency, speed and lifetime, and their joint share: branch 2 at q = (0, 1/11, 0), ×2, 35 cm⁻¹, 5.2 km/s, 47 ps, 6.6%; branch 2 at q = (1/17, 0, 0), ×2, 33 cm⁻¹, 5.2 km/s, 35 ps, 4.5%; branch 3 at q = (1/17, 0, 0), ×2, 55 cm⁻¹, 8.8 km/s, 9.9 ps, 3.6%; branch 2 at q = (1/17, 0, 1/7), ×4, 53 cm⁻¹, 5.4 km/s, 12 ps, 3.4%; branch 2 at q = (1/17, 1/11, 1/7), ×8, 63 cm⁻¹, 5.3 km/s, 7.3 ps, 3.4%; branch 3 at q = (0, 0, 1/7), ×2, 67 cm⁻¹, 8.9 km/s, 6.8 ps, 3.3%; branch 3 at q = (1/17, 1/11, 0), ×4, 78 cm⁻¹, 8.5 km/s, 4.1 ps, 2.6%; branch 1 at q = (0, 1/11, 0), ×2, 34 cm⁻¹, 5.0 km/s, 12 ps, 1.5%. The modes nearest Γ also stand for the longer waves that the mesh misses, so their shares, and those of the lowest frequencies, depend on the mesh. The four-phonon rates are sampled at random, so the lifetime and share of a mode that is scattered mostly that way can be far off.", "It would be 59% higher without four-phonon scattering, the same with one isotope of each element, and the same by relaxation times, which treat every collision as resisting the flow. Tunnelling between modes gives 25% of it, or 0.79 W/(m K), which is left out of the shares of the heat above. Our own correction for the longest sound waves, which phono3py's mesh samples poorly, gives 10% of the conductivity. In grains of 100 nm, whose walls scatter every phonon, it is 2.69 W/(m K), or 85% as much. That includes 0.79 W/(m K) of tunnelling, which was calculated again with the walls' scattering added to the modes' widths. Of the heat in those grains, tunnelling aside, half is carried below 205 cm⁻¹ and nine tenths below 433, and the lowest three branches carry 44%. With tunnelling, the conductivity within such a grain is 3.13 W/(m K) along a, 2.55 along b and 2.39 along c. Tunnelling isn't calculated again for the mean values without four-phonon scattering and with one isotope of each element, but is held at 0.79 W/(m K).", "By the fitted force constants, the lowest optical mode at Γ is 102 cm⁻¹, moving the atoms mostly along b, with 59% of its kinetic energy on O (59% on O2) and 41% on Mg; and the lowest mode of the waves that double the cell, at q = (0, 0, 1/2), is 102 cm⁻¹, moving the atoms mostly along b, with 51% of its kinetic energy on O (51% on O2) and 48% on Mg. A mode can be low because its atoms are heavy, so these shares needn't show which atom is held most loosely.", "At 600 K its phonons are strongly damped. Heat then also shifts their frequencies, which is left out, and can change the value by a third or more.", "A separate calculation of its harmonic spectrum, by frozen waves, found no imaginary mode at its own wavevectors."]}, "run_times": {"this_property": ["Drawing of randomly displaced supercells: 1 s on 4 vCPUs (AMD EPYC).", "r²SCAN single point, 142 runs: from 7 s (24 atoms, 8 k-points) to 26 s (40 atoms, 12 k-points) on 4 vCPUs (AMD EPYC), summing to 36 min.", "r²SCAN single point, 2 runs (40 atoms, 18 k-points): 8 to 10 s each on 16 vCPUs (AMD EPYC).", "r²SCAN DFPT permittivity and Born charges with their ground state (8 atoms, 96 k-points, further k-points of its own for the field's response): 12 s on 4 vCPUs (AMD EPYC).", "phono3py and FourPhonon, phonon Boltzmann transport with three-phonon scattering and randomly sampled four-phonon processes, after a fit of force constants to given forces (8 atoms, 1,309 three-phonon q-points): 3.2 min on 16 vCPUs (AMD EPYC).", "Together these used 3.3 vCPU-hours."]}}